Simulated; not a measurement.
{"formula": "YCuMo2O8", "space_group": "P1", "property": "relaxed structure and formation energy", "method": {"name": "r²SCAN", "program": "dft", "known_error": "On oxides and halides in our tests, it missed measured formation enthalpies by 0.07 eV per atom and volumes by 1% on average. Its competing phases and elements may have used any of our builds. Put on one zero, their energies agreed within 0.13 meV per atom in nine of ten, but about one magnetic run in fifty ended in another state."}, "notes": ["The hull is built from a list of measured and predicted phases of these elements, in the same method. Most of those were relaxed by a learned potential and then loosely by DFT, which in a few left the potential's cell as it was.", "In our tests the cohesive energies of 22 transition metals missed by 0.4 eV per atom on average, and a compound carries its elements' errors in proportion.", "A label such as Mo1 counts that element's sites, in the structure's order.", "r²SCAN binds monovalent Cu in oxides too weakly against divalent Cu and the metal, by about 0.1 eV for each Cu atom in our test against measurement. So it makes Cu₂O unstable against CuO and Cu, though the real one is stable.", "r²SCAN puts Cu's and Ag's filled d levels too high, so such a compound's gap is typically 0.8 to 1.5 eV too narrow, and can close."], "structure": {"cell": {"a": 4.969, "b": 6.018, "c": 6.021, "alpha": 110.29, "beta": 92.6, "gamma": 112.93}, "sites": [["Y", "1a", 0, 0, 0], ["Cu", "1a", 0.4679, 0.9774, 0.4688], ["Mo", "1a", 0.238, 0.4697, 0.6744], ["Mo", "1a", 0.763, 0.5289, 0.328], ["O", "1a", -0.0016, 0.2527, 0.7883], ["O", "1a", 0.0394, 0.6957, 0.6719], ["O", "1a", 0.4473, 0.29, 0.5214], ["O", "1a", 0.4948, 0.2705, 0.0695], ["O", "1a", 0.5108, 0.7287, 0.9318], ["O", "1a", 0.5558, 0.7111, 0.4777], ["O", "1a", 0.9619, 0.3027, 0.3321], ["O", "1a", 1.0157, 0.7519, 0.2206]], "relaxed_in": "r²SCAN", "before_relaxation": {"source": "a calculated one from the Alexandria database", "space_group": "P1", "cell": {"a": 5.081, "b": 6.069, "c": 6.135, "alpha": 109.82, "beta": 92.2, "gamma": 113.34}, "sites": [["Y", "1a", 0, 0, 0], ["Cu", "1a", 0.4784, 0.9859, 0.4789], ["Mo", "1a", 0.2405, 0.4756, 0.6688], ["Mo", "1a", 0.7566, 0.523, 0.3299], ["O", "1a", 0.0085, 0.2536, 0.787], ["O", "1a", 0.0322, 0.6953, 0.671], ["O", "1a", 0.4522, 0.2914, 0.5218], ["O", "1a", 0.4902, 0.2661, 0.0726], ["O", "1a", 0.5125, 0.7335, 0.9234], ["O", "1a", 0.5437, 0.7068, 0.4721], ["O", "1a", 0.9637, 0.3022, 0.3296], ["O", "1a", 0.9999, 0.7497, 0.2177]]}}, "values": {"formation_energy_eV_per_atom": -2.316, "energy_above_hull_meV_per_atom": 29, "cohesive_energy_eV_per_atom": 5.82, "band_gap_eV": 0.89, "gap_is_direct": false, "least_direct_gap_eV": 1.12, "density_g_per_cm3": 5.16, "volume_Å3_per_atom": 12.67, "magnetic_order": "none", "dimensions_of_bonding": 3, "is_polar": true, "nearest_neighbours_Å": {"Mo–O": 1.75, "Cu–O": 1.83, "Y–O": 2.26}, "neighbours": {"Y": "6 O at 2.26 to 2.34 Å [YO₆ octahedron, angles 78 to 103°]", "Cu": "6 O (2 at 1.83 to 1.84, 1 at 2.24 and 3 at 2.71 to 2.84 Å, the nearest two 167° apart) [1 more O at 3.11 Å]", "Mo1": "6 O (5 at 1.75 to 2.09 and 1 at 2.36 Å) [MoO₆ octahedron, uneven bonds, angles 71 to 105°]", "Mo2": "6 O at 1.77 to 2.34 Å [MoO₆ octahedron, uneven bonds, angles 72 to 106°]", "O1, O4 and O5": "1 Mo at 1.75 to 1.78 Å and 1 Y at 2.26 to 2.30 Å", "O2 and O7": "2 Mo at 1.97 to 2.10 Å, 1 Y at 2.26 Å and 1 Cu at 2.79 to 2.84 Å", "O3 and O6": "2 Mo (1 at 1.83 to 1.84 and 1 at 2.34 to 2.36 Å) and 1 Cu at 1.83 to 1.84 Å", "O8": "1 Mo at 1.78 Å, 1 Cu at 2.24 Å and 1 Y at 2.34 Å"}, "shortest_distances_of_other_pairs_Å": {"Mo–Mo": 3.28, "Cu–Mo": 3.32, "Y–Cu": 3.65, "Y–Mo": 3.73}, "lowest_mixture_of_other_formulas": [{"formula": "Y2Mo4O15", "space_group": "P2_1/c", "share_of_atoms": 0.875, "formation_energy_eV_per_atom": -2.607, "structure_is_from": "the Materials Project"}, {"formula": "CuO", "space_group": "C2/c", "share_of_atoms": 0.083, "formation_energy_eV_per_atom": -0.771, "structure_is_from": "the Materials Project"}, {"formula": "Cu", "share_of_atoms": 0.042}], "energy_above_that_mixture_meV_per_atom": 29}, "measured": ["Measured on YCuMo2O8 (Pbca): volume 14.91 Å³/atom (diffraction)."], "notes_on_the_results": {"notes": ["DFT reaches this structure both by itself and after a learned potential has taken the relaxation's first steps. No distortion of lower symmetry was looked for, except any that an order of spins or orbitals brings, so the crystal may be unstable against one.", "Through its 6 O, Y shares corners with 4 Cu and 8 Mo. Through its 6 O, Cu shares edges with 4 Mo, and corners with 4 Y and 2 Mo. Through its 6 O, each Mo shares edges with 2 Cu and 2 Mo, and corners with 4 Y and 1 Cu.", "The formation energy is relative to hcp Y (ferromagnetic in r²SCAN, unlike the real metal; the moments lower that metal by about 40 meV per Y atom), fcc Cu, bcc Mo and O₂ molecules.", "Another structure of this formula, in space group Pbca, lies 26 meV per atom below the crystal. That structure has a formation energy of −2.342 eV per atom and 14.9 Å³ per atom, and is listed with 96 atoms in its primitive cell. On its own mesh of k-points, that structure's gap is 2.0 eV in r²SCAN. The Materials Project or the COD lists a sample in that space group.", "No lower state came from starting with parallel or opposed spins.", "The band gap is indirect, from the zone-boundary point k = (0.5, −0.5, 0) to the zone-boundary point k = (0, 0.5, −0.5). The least direct gap lies at the zone-boundary point k = (0, 0.5, −0.5). Here k is in the reciprocal axes of the conventional cell."]}, "run_times": {"relaxation_and_ground_state": ["The learned potential PET-MAD, first guess at the structure, which DFT may not use (12 atoms): 16 s on 4 vCPUs (AMD EPYC).", "r²SCAN single point, 4 runs (12 atoms): from 11 s (80 k-points, light settings) to 27 s (64 k-points, spin-polarised) on 4 vCPUs (AMD EPYC), summing to 88 s.", "r²SCAN single point, 3 runs (12 atoms): from 15 s to 18 s (both of those: 288 k-points) on 16 vCPUs (AMD EPYC), summing to 48 s.", "r²SCAN relaxation, 2 runs (12 atoms): 11 s (64 k-points, 7 steps) and 23 s (150 k-points, 9 steps) on 16 vCPUs (AMD EPYC).", "r²SCAN single point with band energies, 3 runs (12 atoms, 175 k-points): from 12 s (bands at 61 k-points) to 22 s (bands at 447 k-points) on 16 vCPUs (AMD EPYC), summing to 49 s.", "Together these used 42 vCPU-minutes."]}}